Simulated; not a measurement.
{"formula": "Rb2KGaSb2", "space_group": "Ibam", "property": "Bader charges", "method": {"name": "r²SCAN+rVV10, with Bader's analysis of the density", "program": "our DFT code", "known_error": "In our tests on over 100 crystals, our DFT code's and VASP's mean charges of an element differed by 0.01 e in the median, and by about 0.3 e at most, in perchlorates, where our DFT code's match a calculation with all the electrons."}, "notes": ["A Bader charge is not an oxidation state: in a salt it's usually smaller, and in an alloy it also counts how the atoms share the space.", "Our own script averages the atoms' charges, and gives any maximum of the density on a bond between two like atoms of a non-metal or metalloid to those atoms.", "The values leave out spin–orbit coupling.", "The remaining notes are on the crystal's structure and ground state.", "Without spin–orbit coupling, a narrow gap in r²SCAN+rVV10 of a compound of Sb, Te, Hg or Tl can be too wide as well as too narrow."], "values": {"mean_charges_e": {"Rb": 0.74, "K": 0.71, "Ga": 0.28, "Sb": -1.23}, "mean_basin_volumes_Å3": {"Rb": 34.0, "K": 24.0, "Ga": 20.5, "Sb": 57.6}}, "structure": {"cell": {"a": 8.161, "b": 15.448, "c": 7.308}, "sites": [["Rb", "8j", 0.2238, 0.3294, 0], ["K", "4a", 0, 0, 0.25], ["Ga", "4b", 0.5, 0, 0.25], ["Sb", "8j", 0.1847, 0.5912, 0]], "relaxed_in": "r²SCAN+rVV10", "starting_structure": "a calculated one from the Open Quantum Materials Database"}, "ground_state": {"method": "r²SCAN+rVV10", "program": "our DFT code", "energy_above_hull_meV_per_atom": 10, "magnetic_order": "none"}, "run_times": {"this_property": ["Our DFT code, r²SCAN+rVV10 single point with Bader charges (12 atoms, 96 k-points): 69 s on 4 vCPUs (Intel Xeon)."]}}